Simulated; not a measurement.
{"formula": "Mg3RhAg2In3", "space_group": "P-62m", "property": "optical response and colour of a metal", "method": {"name": "r²SCAN", "program": "dft", "known_error": "In our tests on 21 metals, its reflectance near 633 nm missed the measured one by 4 percentage points in the median, but by 19 to 28 in copper, TiN and AuAl₂, and in an earlier test by 38 in VN."}, "notes": ["The spectrum is that of independent particles, without local fields or spin–orbit coupling. The free electrons' damping isn't calculated, but taken as 0.1 eV. The transitions between bands are smeared by 0.1 eV, and their lifetimes, which would smooth peaks and dips, are left out.", "A reflectance is a flat surface's at normal incidence, and the colour is that of its mirror reflection in daylight. They and ε are means over polarisations. The film is free-standing and has that mean ε, and the sunlight is AM1.5G. The sphere is far smaller than the wavelength, and a value for a range is a mean over photon energy. The dip is the lowest clear local minimum from 390 to 750 nm, and its place is only rough.", "r²SCAN puts the filled d bands of Ag too high, so any transitions from them begin too low, in a true metal by some tenths of an eV.", "The lowest plasmon is taken as the first energy at which ε₁ rises through zero with an ε₂ under 2, or under 5 if that zero is sharp. The strongest peak of energy loss can lie far higher. Over 8 eV ε₁ often grazes zero, so the plasmon can be many eV wide, and another zero could have counted. Its energy hasn't been tested against measurement."], "values": {"unscreened_plasma_energy_of_free_electrons_eV": 5.16, "least_unscreened_plasma_energy_over_polarisations_eV": 4.26, "polarisation_of_plasmon_and_onset": "across c", "lowest_plasmon_eV": 11.25, "interband_onset_eV": null, "reflectance_percent": {"450 nm": 64, "550 nm": 61, "633 nm": 60, "650 nm": 61}, "permittivity_at_633_nm": {"ε1": -7.1, "ε2": 20}, "dip_in_reflectance": {"wavelength_nm": 520, "reflectance_percent": 60}, "interband_ε2": {"0.5 eV": 99, "0.75 eV": 48, "1 eV": 36, "1.25 eV": 28, "1.5 eV": 30, "2 eV": 20, "3 eV": 14, "5 eV": 3.7}, "plasmonic_quality_−ε1/ε2_at_633_nm": 0.35, "colour_CIELAB": {"L*": 82, "a*": 2, "b*": -3, "C*": 3}, "sunlight_absorbed_by_an_opaque_piece_percent": 32, "daylight_through_a_10_nm_film_percent": 21, "width_of_hyperbolic_range_eV": 0.0, "absorption_of_a_small_sphere_in_water_um2_per_um3": {"400 to 700 nm": 13, "700 to 1350 nm": 4.3}, "mean_interband_ε2_from_800_to_2500_nm": 42}, "structure": {"cell": {"a": 7.845, "c": 3.276}, "sites": [["Mg", "3f", 0.3744, 0, 0], ["Rh", "1a", 0, 0, 0], ["Ag", "2d", "1/3", "2/3", 0.5], ["In", "3g", 0.7207, 0, 0.5]], "relaxed_in": "r²SCAN", "starting_structure": "a calculated one from the Alexandria database"}, "ground_state": {"method": "r²SCAN", "program": "dft", "energy_above_hull_meV_per_atom": 18, "magnetic_order": "none"}, "notes_on_the_results": {"notes": ["The free electrons' plasma energy is 5.16 eV (5.6 across c and 4.3 along c). The plasmon is given for light polarised across c, where the crystal conducts best. With the transitions between bands, the lowest plasmon lies at 11.25 eV, where that polarisation's ε₁ rises through zero and ε₂, with the free electrons' part, is 0.94.", "For light polarised across c, the ε₂ of the transitions between bands is already over 1 at 0.3 eV, the lowest energy that is looked at, so no onset is given. A clear window, in which it stays under 1 just above the plasmon, is looked for only where the plasmon lies under 5 eV.", "At 633 nm, by axis, ε is −2.3 + 18i across c and −17 + 24i along c. Depending on the polarisation, it reflects 55% across c and 72% along c, a contrast of 17 points.", "The absorption of a small sphere of it in water has no strong, clear peak between 0.5 and 5 eV, but rises to 139 μm² per μm³ by 5 eV. The sphere's plasmon needs ε₁ near −3.5 and a small ε₂.", "From 1.12 eV to 1.45 eV, ε₁ is negative for one polarisation and positive for another, and that is the widest of several such stretches. But to count as hyperbolic it has to be larger in size than ε₂ in both, and no such range is 0.05 eV wide. Within that stretch it comes nearest at 1.32 eV, where ε is −19 + 21i across c and 6.5 + 44i along c."]}, "run_times": {"this_property": ["r²SCAN single point with independent-particle optics (9 atoms, 468 k-points, 119 bands, k·p interpolation between the k-points): 78 s on 4 vCPUs (AMD EPYC)."]}}